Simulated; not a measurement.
{"formula": "BaLa2In2S7", "space_group": "Pbam", "property": "infrared spectrum", "method": {"name": "r²SCAN, from the harmonic vibrations at Γ and the Born charges", "program": "dft", "known_error": "In our tests of r²SCAN on 200 measured infrared and Raman lines of 41 crystals, half of the frequencies were within 1.6% and nine in ten within 7%, soft ones worst, but no intensity was compared with a measurement."}, "notes": ["By symmetry, the optical modes are 10Ag + 10B1g + 5B2g + 5B3g, seen in Raman spectra alone; 6B1u + 13B2u + 13B3u, seen in infrared spectra alone; and 7Au, seen in neither.", "Only a few kinds of bond are examined in naming a mode's motion, so it may also stretch others.", "The lines are at their harmonic, transverse frequencies. Stability away from Γ wasn't calculated. Intensities are areas, averaged over directions and for a mole of the formula as it's written. A relative one has the largest as 100, and is null where symmetry forbids the line. Brackets give the direction of the field that is absorbed. Only the main shares of the kinetic energy are given.", "The remaining notes are on the crystal's structure and ground state.", "The gap in r²SCAN is typically 20 to 30% too narrow, by our tests."], "values": {"infrared_active_lines": 32, "strongest_line_cm-1": 184, "its_intensity_km_per_mol": 934, "total_intensity_km_per_mol": 5499, "highest_polar_longitudinal_frequency_cm-1": 341, "lines": [{"frequency_cm-1": 33, "symmetry": "B2u (∥ b)", "relative_intensity": 0, "raman_active": false, "kinetic_energy": "Ba 46%, La 30%"}, {"frequency_cm-1": 45, "symmetry": "B3u (∥ a)", "relative_intensity": 0, "raman_active": false, "kinetic_energy": "Ba 68%"}, {"frequency_cm-1": 54, "symmetry": "Ag", "relative_intensity": null, "raman_active": true, "kinetic_energy": "In 55%, La 33%"}, {"frequency_cm-1": 55, "symmetry": "B2u (∥ b)", "relative_intensity": 5, "raman_active": false, "kinetic_energy": "In 61%, Ba 26%"}, {"frequency_cm-1": 55, "symmetry": "B3u (∥ a)", "relative_intensity": 17, "raman_active": false, "kinetic_energy": "La 42%, In 27%, S 26%"}, {"frequency_cm-1": 57, "symmetry": "Au", "relative_intensity": null, "raman_active": false, "kinetic_energy": "Ba 71%, La 16%"}, {"frequency_cm-1": 57, "symmetry": "Ag", "relative_intensity": null, "raman_active": true, "kinetic_energy": "In 50%, S 29%, La 21%"}, {"frequency_cm-1": 57, "symmetry": "B2g", "relative_intensity": null, "raman_active": true, "kinetic_energy": "La 52%, In 28%, S 21%"}, {"frequency_cm-1": 61, "symmetry": "Au", "relative_intensity": null, "raman_active": false, "kinetic_energy": "La 58%, Ba 25%, S 16%"}, {"frequency_cm-1": 62, "symmetry": "B3g", "relative_intensity": null, "raman_active": true, "kinetic_energy": "In 45%, La 35%, S 20%"}, {"frequency_cm-1": 63, "symmetry": "B1u (∥ c)", "relative_intensity": 2, "raman_active": false, "kinetic_energy": "Ba 78%"}, {"frequency_cm-1": 66, "symmetry": "B2u (∥ b)", "relative_intensity": 26, "raman_active": false, "kinetic_energy": "La 35%, S 32%, Ba 26%"}, {"frequency_cm-1": 72, "symmetry": "Au", "relative_intensity": null, "raman_active": false, "kinetic_energy": "In 77%, S 17%"}, {"frequency_cm-1": 77, "symmetry": "B2g", "relative_intensity": null, "raman_active": true, "kinetic_energy": "In 55%, La 30%, S 15%"}, {"frequency_cm-1": 78, "symmetry": "B3u (∥ a)", "relative_intensity": 4, "raman_active": false, "kinetic_energy": "Ba 43%, La 35%"}, {"frequency_cm-1": 79, "symmetry": "B3g", "relative_intensity": null, "raman_active": true, "kinetic_energy": "La 51%, In 38%"}, {"frequency_cm-1": 81, "symmetry": "B1g", "relative_intensity": null, "raman_active": true, "kinetic_energy": "In 50%, La 37%"}, {"frequency_cm-1": 82, "symmetry": "B1u (∥ c)", "relative_intensity": 0, "raman_active": false, "kinetic_energy": "La 47%, In 40%"}, {"frequency_cm-1": 85, "symmetry": "B1g", "relative_intensity": null, "raman_active": true, "kinetic_energy": "In 67%, S 17%, La 15%"}, {"frequency_cm-1": 86, "symmetry": "B3u (∥ a)", "relative_intensity": 0, "raman_active": false, "kinetic_energy": "In 56%, S 30%"}, {"frequency_cm-1": 89, "symmetry": "B3u (∥ a)", "relative_intensity": 36, "raman_active": false, "kinetic_energy": "Ba 48%, S 26%, In 20%"}, {"frequency_cm-1": 92, "symmetry": "Ag", "relative_intensity": null, "raman_active": true, "kinetic_energy": "La 60%, S 24%, In 17%"}, {"frequency_cm-1": 93, "symmetry": "B2u (∥ b)", "relative_intensity": 1, "raman_active": false, "kinetic_energy": "Ba 59%, In 22%, S 16%"}, {"frequency_cm-1": 99, "symmetry": "B1g", "relative_intensity": null, "raman_active": true, "kinetic_energy": "La 50%, In 29%, S 21%"}, {"frequency_cm-1": 107, "symmetry": "B2u (∥ b)", "relative_intensity": 0, "raman_active": false, "kinetic_energy": "La 44%, S 22%, Ba 19%"}, {"frequency_cm-1": 112, "symmetry": "Ag", "relative_intensity": null, "raman_active": true, "kinetic_energy": "La 53%, S 33%"}, {"frequency_cm-1": 120, "symmetry": "B1g", "relative_intensity": null, "raman_active": true, "kinetic_energy": "La 81%"}, {"frequency_cm-1": 131, "symmetry": "B2u (∥ b)", "relative_intensity": 24, "raman_active": false, "kinetic_energy": "S 65%, La 16%"}, {"frequency_cm-1": 139, "symmetry": "B1u (∥ c)", "relative_intensity": 0, "raman_active": false, "kinetic_energy": "S 98%"}, {"frequency_cm-1": 139, "symmetry": "Au", "relative_intensity": null, "raman_active": false, "kinetic_energy": "S 96%"}, {"frequency_cm-1": 143, "symmetry": "B3u (∥ a)", "relative_intensity": 16, "raman_active": false, "kinetic_energy": "S 51%, La 37%"}, {"frequency_cm-1": 154, "symmetry": "B3g", "relative_intensity": null, "raman_active": true, "kinetic_energy": "S 93%"}, {"frequency_cm-1": 156, "symmetry": "B2g", "relative_intensity": null, "raman_active": true, "kinetic_energy": "S 89%"}, {"frequency_cm-1": 161, "symmetry": "B1u (∥ c)", "relative_intensity": 68, "raman_active": false, "kinetic_energy": "S 90%"}, {"frequency_cm-1": 163, "symmetry": "Au", "relative_intensity": null, "raman_active": false, "kinetic_energy": "S 83%, La 15%"}, {"frequency_cm-1": 170, "symmetry": "B1g", "relative_intensity": null, "raman_active": true, "kinetic_energy": "S 96%"}, {"frequency_cm-1": 171, "symmetry": "Ag", "relative_intensity": null, "raman_active": true, "kinetic_energy": "S 73%, In 19%"}, {"frequency_cm-1": 177, "symmetry": "B3u (∥ a)", "relative_intensity": 63, "raman_active": false, "kinetic_energy": "S 86%"}, {"frequency_cm-1": 180, "symmetry": "B2u (∥ b)", "relative_intensity": 43, "raman_active": false, "kinetic_energy": "S 79%, La 20%"}, {"frequency_cm-1": 184, "symmetry": "B1u (∥ c)", "relative_intensity": 100, "raman_active": false, "kinetic_energy": "S 87%"}, {"frequency_cm-1": 187, "symmetry": "B2g", "relative_intensity": null, "raman_active": true, "kinetic_energy": "S 90%"}, {"frequency_cm-1": 188, "symmetry": "Au", "relative_intensity": null, "raman_active": false, "kinetic_energy": "S 93%"}, {"frequency_cm-1": 190, "symmetry": "B3g", "relative_intensity": null, "raman_active": true, "kinetic_energy": "S 91%"}, {"frequency_cm-1": 191, "symmetry": "Ag", "relative_intensity": null, "raman_active": true, "kinetic_energy": "S 79%, La 21%"}, {"frequency_cm-1": 198, "symmetry": "B3u (∥ a)", "relative_intensity": 4, "raman_active": false, "kinetic_energy": "S 95%", "motion": "stretches In–S"}, {"frequency_cm-1": 206, "symmetry": "B2u (∥ b)", "relative_intensity": 52, "raman_active": false, "kinetic_energy": "S 87%"}, {"frequency_cm-1": 220, "symmetry": "B2u (∥ b)", "relative_intensity": 9, "raman_active": false, "kinetic_energy": "S 97%", "motion": "stretches In–S"}, {"frequency_cm-1": 238, "symmetry": "B3u (∥ a)", "relative_intensity": 22, "raman_active": false, "kinetic_energy": "S 86%"}, {"frequency_cm-1": 242, "symmetry": "B3u (∥ a)", "relative_intensity": 20, "raman_active": false, "kinetic_energy": "S 88%", "motion": "stretches In–S"}, {"frequency_cm-1": 243, "symmetry": "Ag", "relative_intensity": null, "raman_active": true, "kinetic_energy": "S 83%, In 16%", "motion": "stretches In–S"}, {"frequency_cm-1": 251, "symmetry": "B1g", "relative_intensity": null, "raman_active": true, "kinetic_energy": "S 97%"}, {"frequency_cm-1": 254, "symmetry": "B1g", "relative_intensity": null, "raman_active": true, "kinetic_energy": "S 93%"}, {"frequency_cm-1": 267, "symmetry": "B2u (∥ b)", "relative_intensity": 15, "raman_active": false, "kinetic_energy": "S 85%"}, {"frequency_cm-1": 270, "symmetry": "B1g", "relative_intensity": null, "raman_active": true, "kinetic_energy": "S 87%", "motion": "stretches In–S"}, {"frequency_cm-1": 273, "symmetry": "B2u (∥ b)", "relative_intensity": 7, "raman_active": false, "kinetic_energy": "S 90%", "motion": "stretches In–S"}, {"frequency_cm-1": 274, "symmetry": "B3u (∥ a)", "relative_intensity": 0, "raman_active": false, "kinetic_energy": "S 98%"}, {"frequency_cm-1": 274, "symmetry": "Ag", "relative_intensity": null, "raman_active": true, "kinetic_energy": "S 91%"}, {"frequency_cm-1": 288, "symmetry": "Ag", "relative_intensity": null, "raman_active": true, "kinetic_energy": "S 89%"}, {"frequency_cm-1": 291, "symmetry": "B1g", "relative_intensity": null, "raman_active": true, "kinetic_energy": "S 89%"}, {"frequency_cm-1": 292, "symmetry": "B2u (∥ b)", "relative_intensity": 0, "raman_active": false, "kinetic_energy": "S 96%", "motion": "stretches In–S"}, {"frequency_cm-1": 293, "symmetry": "B3u (∥ a)", "relative_intensity": 0, "raman_active": false, "kinetic_energy": "S 96%", "motion": "stretches In–S"}, {"frequency_cm-1": 311, "symmetry": "Ag", "relative_intensity": null, "raman_active": true, "kinetic_energy": "S 87%", "motion": "stretches In–S"}, {"frequency_cm-1": 313, "symmetry": "B1u (∥ c)", "relative_intensity": 39, "raman_active": false, "kinetic_energy": "S 84%, In 16%", "motion": "stretches In–S"}, {"frequency_cm-1": 314, "symmetry": "B2g", "relative_intensity": null, "raman_active": true, "kinetic_energy": "S 85%", "motion": "stretches In–S"}, {"frequency_cm-1": 314, "symmetry": "B3g", "relative_intensity": null, "raman_active": true, "kinetic_energy": "S 85%, In 15%", "motion": "stretches In–S"}, {"frequency_cm-1": 314, "symmetry": "Au", "relative_intensity": null, "raman_active": false, "kinetic_energy": "S 85%", "motion": "stretches In–S"}, {"frequency_cm-1": 314, "symmetry": "B2u (∥ b)", "relative_intensity": 12, "raman_active": false, "kinetic_energy": "S 85%, In 15%", "motion": "stretches In–S"}, {"frequency_cm-1": 330, "symmetry": "B1g", "relative_intensity": null, "raman_active": true, "kinetic_energy": "S 77%, In 22%", "motion": "stretches In–S"}, {"frequency_cm-1": 332, "symmetry": "B3u (∥ a)", "relative_intensity": 2, "raman_active": false, "kinetic_energy": "S 77%, In 23%", "motion": "stretches In–S"}]}, "structure": {"cell": {"a": 11.678, "b": 12.505, "c": 4.09}, "sites": [["Ba", "2a", 0, 0, 0], ["La", "4g", 0.1195, 0.3551, 0], ["In", "4h", 0.2087, 0.6212, 0.5], ["S", "2d", 0, 0.5, 0.5], ["S", "4g", 0.1402, 0.7141, 0], ["S", "4h", 0.0861, 0.1944, 0.5], ["S", "4h", 0.2136, 0.9373, 0.5]], "relaxed_in": "r²SCAN", "starting_structure": "a calculated one from the Open Quantum Materials Database"}, "ground_state": {"method": "r²SCAN", "program": "dft", "energy_above_hull_meV_per_atom": 0, "magnetic_order": "none"}, "notes_on_the_results": {"notes": ["The Born charges, as means over directions and each element's atoms, are 3.12 for Ba, 4.04 for La, 3.11 for In and −2.49 for S. A line's dipole needn't follow from the mean Born charges, since their principal values run from 2.55 to 3.87 for In and from −3.08 to −1.56 for S."]}, "run_times": {"this_property": ["r²SCAN DFPT Γ-point phonons, permittivity and Born charges with their ground state (24 atoms, 32 k-points, further k-points of its own for the field's response): 2.8 min on 16 vCPUs (AMD EPYC)."]}}